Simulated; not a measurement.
{"material": "amorphous In₃₁Sn₂₇Ga₂₃Zn₁₉ oxide", "nominal_atomic_percent": {"Ga": 9.06, "In": 12.2, "O": 60.63, "Sn": 10.63, "Zn": 7.48}, "how_its_cells_were_made": "The learned potential PET-MAD-S 1.6 cooled 6 melts of about 103 atoms (starting temperature 3500 to 4100 K) at 78 to 89 K/ps, with its pressure corrected to DFT's, to 45% of their starting temperature, and then to 300 K in a few ps. VASP, in r²SCAN+rVV10 without spin, then relaxed each glass's atoms and volume at 0 K. Springs kept the hot anions from pairing. So fast a quench leaves more disorder than a real glass has, and the composition may really crystallise or unmix.", "cell": "Number 5 of 6. One cell's values scatter about the glass's.", "atoms_in_the_cell": {"Ga": 10, "In": 12, "O": 62, "Sn": 11, "Zn": 7}, "structure": {"method": "A learned potential's quench, last relaxed in r²SCAN+rVV10 by our DFT code.", "cubic_cell_side_angstrom": 10.827, "positions_angstrom": {"Ga": [[6.2, 3.47, 4.47], [3.22, 4.26, 4.27], [2.55, 9.86, 2.37], [5.49, 8.13, 2.65], [7.97, 5.01, 10.16], [4.67, 1.44, 2.91], [2.7, 6.84, 2.15], [2.33, 9.46, 10.33], [8.76, 2.51, 8.56], [5.48, 4.52, 8.61]], "In": [[6.84, 10.62, 9.4], [3.92, 1.51, 10.52], [1.23, 0.93, 8.32], [10.04, 2.02, 0.39], [2.12, 4.3, 10.64], [1.82, 0.64, 5.0], [10.51, 6.47, 4.25], [10.27, 0.23, 2.92], [5.17, 7.34, 9.88], [5.74, 6.76, 5.97], [8.51, 3.97, 2.38], [7.96, 7.58, 8.3]], "O": [[9.45, 2.83, 6.82], [0.86, 4.17, 7.33], [3.1, 10.82, 8.99], [6.12, 4.63, 10.41], [4.15, 8.0, 6.28], [2.98, 10.69, 0.75], [9.7, 8.17, 0.51], [3.71, 8.38, 2.77], [10.26, 8.4, 5.23], [2.15, 9.84, 6.53], [3.31, 0.41, 3.51], [5.0, 0.18, 6.58], [1.11, 10.06, 3.54], [4.49, 2.86, 4.15], [8.7, 3.28, 10.22], [10.58, 10.82, 6.92], [5.68, 9.06, 8.67], [8.76, 7.2, 3.26], [7.88, 10.26, 5.69], [8.56, 9.93, 3.03], [6.64, 5.0, 5.34], [8.76, 1.86, 2.17], [5.84, 6.28, 8.1], [5.46, 1.18, 1.24], [6.21, 8.45, 4.33], [2.36, 2.59, 9.28], [1.69, 6.78, 3.87], [0.76, 9.65, 9.26], [6.17, 0.59, 3.59], [10.17, 1.27, 9.26], [7.08, 3.56, 8.02], [7.26, 7.09, 10.27], [5.55, 1.39, 9.2], [10.06, 7.72, 8.1], [6.28, 6.54, 2.08], [8.77, 5.5, 8.54], [1.44, 7.09, 7.03], [8.13, 0.21, 0.16], [0.9, 5.89, 9.61], [4.7, 3.31, 7.32], [3.32, 5.08, 5.91], [10.79, 0.1, 0.91], [8.48, 9.49, 8.92], [1.63, 3.37, 4.2], [1.81, 8.35, 1.0], [10.07, 4.46, 3.57], [3.5, 4.97, 8.89], [7.06, 2.2, 5.52], [8.75, 5.49, 0.97], [7.67, 7.48, 6.27], [9.86, 5.45, 5.99], [3.28, 8.23, 9.2], [3.88, 5.42, 2.98], [2.12, 1.87, 6.62], [0.82, 3.07, 0.95], [6.59, 9.07, 1.44], [7.81, 1.02, 7.84], [10.42, 1.44, 4.64], [6.49, 3.78, 2.62], [1.43, 5.64, 1.43], [3.82, 3.41, 0.82], [4.03, 6.42, 0.54]], "Sn": [[9.01, 1.0, 6.06], [6.02, 1.85, 7.26], [8.3, 8.6, 4.67], [10.69, 5.83, 7.82], [3.93, 9.56, 7.6], [9.84, 9.93, 10.27], [5.12, 4.88, 1.42], [7.21, 0.25, 1.93], [2.75, 3.65, 7.42], [8.02, 7.41, 1.34], [0.37, 8.91, 6.98]], "Zn": [[8.13, 4.61, 6.59], [2.67, 7.0, 5.49], [0.41, 6.99, 0.39], [2.51, 6.62, 8.62], [0.04, 3.56, 5.47], [5.94, 10.29, 5.09], [0.88, 4.06, 2.55]]}}, "density": {"method": "The volume that VASP's r²SCAN+rVV10 gave after the learned potential's quench.", "known_error": "It was 4% from the measured density (root mean square) in 45 oxide glasses and dense films.", "g_per_cm3": 6.32}, "thermal_conductivity": {"method": "Calculated by the harmonic theory of Allen and Feldman, in r²SCAN+rVV10 without spin, by our plane-wave PAW DFT code. That relaxed the cell's atoms again at its volume, to 0.003 eV/Å, and found its force constants by perturbation theory, at 500 eV and Γ. They were interpolated to 4×4×4 wavevectors, with the long-ranged forces of the Born charges. A mode's diffusivity sums its couplings to the others by the heat flux, and we gave that sum's delta function a Gaussian's standard deviation of 1 meV, which is four spacings of the lower half of the modes. The modes have Bose–Einstein statistics, and the structure is frozen at every temperature. Anharmonicity, the long free paths of sound waves, any electrons' heat and a film's interfaces are left out.", "known_error": "It usually reads low, and it failed its check on films. For about 55 bulk oxide glasses at room temperature, it gave a median 0.8 of the measured value, and 0.65 to 1.1 for eight in ten. About a quarter of those were measured as diffusivities, which we multiplied by our own heat capacities. For 19 oxide and nitride films the median was 0.8 too, but that range was 0.5 to 1.6, and it predicted the changes between one laboratory's films no better than assuming none. In–Zn and In–Ga–Zn oxides read 0.45 to 0.75, and no oxide of Hf or Zr could be checked. Other temperatures are nearly unchecked, and the cold values can be much lower still, as Si₃N₄'s was at 100 K.", "at_300_k_w_per_m_k": 0.806, "along_x_y_and_z_at_300_k_w_per_m_k": [0.847, 0.758, 0.814], "by_temperature_w_per_m_k": {"100 K": 0.446, "150 K": 0.59, "200 K": 0.69, "250 K": 0.758, "300 K": 0.806, "400 K": 0.865, "500 K": 0.897, "600 K": 0.916}}, "dielectric_response": {"method": "Perturbation theory in r²SCAN+rVV10 by our DFT code, on a shifted 2×2×2 mesh, with the ions' part from the harmonic modes at Γ. One soft mode can dominate that part in a cell.", "known_error": "These weren't themselves checked against measurements. In 356 oxide cells both constants were a median 2% above those of a method in VASP, whose static constant erred by about 25% against measured oxides. That one was 1.6 to 1.8 times too high for five of nine films with much La or Zr, and only 0.4 to 0.6 of the four highest measured constants, those of Nb₂O₅, SrTa₂O₆, LaLuO₃ and a bismuth borate.", "electronic_dielectric_constant": 4.18, "static_dielectric_constant": 13.2, "mean_born_charges_e": {"Ga": 3.01, "In": 3.26, "O": -2.09, "Sn": 4.09, "Zn": 2.18}}, "run_times": ["r²SCAN+rVV10 relaxation, perturbation theory with a field and Allen–Feldman sums in our DFT code (102 atoms): 802 s on 16 vCPUs (AMD EPYC)."]}